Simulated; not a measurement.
{"film": "amorphous In–Ga–Zn oxide (In:Ga:Zn = 1:1:2)", "defect": "one H in an oxygen vacancy", "method": "Plane-wave PAW DFT in VASP 6.6.1, with the potentials In_d, Ga_d_GW, Zn, O and H, at 450 eV, in a periodic amorphous cell of about 72 metal atoms, made self-consistent at the one k-point (¼, ¼, ¼). Each run begins with a rough one in PBEsol, which in a charged cell gives a BRMIX warning, as it starts from neutral atoms. Every run is a single point at a structure that r²SCAN relaxed in our DFT code, in a cell that a learned potential had quenched. A defect's structure is a minimum from a search about one site. It needn't be the lowest there, nor its charge the stable one. The cell has one defect for about 100 O, and a uniform background cancels any charge. Its O are matched to the perfect film's by the least movement, which also names any vacant site, and a distance from the defect is from the nearest of that site and its H. r²SCAN and LAK are meta-GGAs, and HSE06 is a screened hybrid. A quadrupole coupling, as NMR sees it, is C_Q = eQV_zz/h, where V_zz is the largest principal value in size of the electric field gradient at the nucleus, with the atoms at rest and no spin. η is that tensor's asymmetry, from 0 to 1, and near 1 the sign of C_Q means little. Q is 2.85783 for ²H, −25.58 for ¹⁷O, 772 for ¹¹⁵In, 107 for ⁷¹Ga and 122 for ⁶⁷Zn, in mb (Pyykkö, Mol. Phys. 116, 1328, 2018), the last good to 8%. The cores are frozen, so their polarisation is left out. The atoms described are any H, any hydroxyl's O, the nearest metal to any H on metal and, where electrons are trapped, the nearby metal or pair of metals whose spheres gain most s electrons in r²SCAN. Beside an H, those must also match the metals that hold the electrons in our DFT code. If that leaves no O or no metal, the most changed one is added, which is that within 4 Å whose 1s level the defect moves most, up or down. In, Ga and Zn count as bonded to O within 2.65, 2.35 and 2.5 Å, and to H within 2.45, 2.2 and 2.25, and H to O within 1.3.", "film's_making": "The film is modelled by 8 cubic, periodic and stoichiometric cells of 162 atoms, with no surface and no hydrogen of their own. A learned potential cooled each from a melt, at 30 K/ps from 1,900 to 700 K, at no pressure. Most compositions were cooled more slowly, but those like this one then tend to crystallise. r²SCAN relaxed the cells to zero pressure, though a cube keeps a shear stress of about 1 GPa, and aged them: it put a vacancy (neutral, and +2) or a proton at each O, or a hydride beside each metal atom, relaxed, undid that and relaxed again, and kept any form that was over 0.04 eV lower with no O–O or metal–metal bond. A wider search can still find lower ones. A sputtered or ALD film isn't made so, and its structure may differ.", "known_errors": "Against PySCF's r²SCAN with all electrons in 11 small molecules, the gradients at In, Ga and Zn were on average 10 to 12% too small with the usual potentials, and 2 to 4% with semicore ones, which free the next s and p shells. With either they were about 4% too small at O, and 3% too large at H. In four cells of amorphous InGaZnO₄, semicore potentials raised In's by 10%, Ga's by 9% and Zn's by 4%. No value here is corrected for that. In five defects' cells with the usual potentials, a cutoff of 600 eV or four k-points moved an element's in r²SCAN by under 1% on average. No larger cell was tried, and no second code has repeated a film.", "lab_check": "Against seven measured couplings of Zn, Ga and O in crystalline oxides and hydroxides, r²SCAN's median miss was 20%, which misses our bar of 15%, LAK's 20% and HSE06's 18%. r²SCAN's were 20 to 26% too small at three Ga, 43% at the one Zn, and up to 17% too large at three O. With semicore potentials, which we tried afterwards, its median miss was 18%. We found none at In or H, or in a film.", "series": "Quadrupole couplings: single H atoms in oxygen vacancies in amorphous In–Ga–Zn oxide (In:Ga:Zn = 1:1:2)", "cell": {"name": "cell 3, site 109", "atoms_with_no_defect": "In18 Ga18 Zn36 O90", "side_Å": 12.61, "film's_density_g/cm³": 5.67}, "charge": "−1", "hydrogen_is": "H on metal", "metals_about_the_vacant_site_in_the_perfect_film": "In2Zn2", "atoms_within_4_Å_of_the_defect_or_described_below,_by_their_numbers_in_this_cell,_xyz_in_Å": "the vacant site: -1.98 -0.10 3.81; H 161: 0.00 0.00 0.00; In 7: -0.97 1.07 3.11; Zn 63: 1.47 0.49 0.74; Zn 40: -3.35 1.09 4.51; Zn 65: -2.89 -1.53 2.76; In 16: -1.98 -0.37 -0.14; O 143: -1.19 -0.76 2.04; Zn 61: 1.04 -0.34 -2.09; O 154: -2.34 -2.49 4.64; Zn 60: -0.72 -1.76 5.32; O 124: 1.21 1.65 -1.68; O 158: 2.14 -1.31 -0.87; O 135: -1.93 1.71 -0.65; Ga 22: -0.37 2.46 -1.38; O 125: -0.85 -0.25 -2.74; O 89: -4.05 -0.13 5.87; O 128: 0.73 0.86 4.49; Zn 50: 0.39 -1.92 2.21; O 157: 0.80 2.05 1.99; O 116: 2.14 -1.05 2.05; O 147: -3.75 -0.33 1.17; O 153: -2.46 2.58 2.13; O 127: -1.98 -2.46 -0.60; Zn 42: -4.06 1.46 1.79; O 160: 3.29 0.92 0.31; O 107: -5.15 1.16 3.44; O 110: 0.75 -2.22 4.23; O 103: -4.92 -2.01 3.39; Zn 37: -2.70 -0.58 -5.36; O 113: -0.77 -1.03 -5.57; In 2: -4.31 -2.34 5.49; O 85: -3.50 2.98 5.16; O 74: 0.11 -3.49 1.23; O 118: -1.41 1.86 -5.66; Ga 29: 2.01 -3.14 -0.95; O 80: -2.93 -3.42 2.11; O 120: -0.32 3.90 -0.22", "about_this_form": ["A wider search in r²SCAN has since found a lower form at this site and charge.", "In r²SCAN this form's highest filled level lies over the conduction edge or within 0.3 eV of it, so in a larger cell the band may take its electrons.", "Its H is bonded as at charge +1, and metals nearby trap the two further electrons. Except in Ga-rich films with no In, such forms nearly always lie over their site's form at +1 in HSE06, even with the Fermi level at the conduction edge.", "The film doesn't go back once this defect is undone, so its changes include a lasting rearrangement."], "nuclei": [{"nucleus": "²H of atom 161", "is": "an H on metal", "neighbours_(and_how_many_O_each_metal_has)": "Zn at 1.72 Å (3 O), In at 2.02 Å (5 O); nearest O at 2.49 and 2.64 Å", "C_Q_MHz": {"r²SCAN": 0.056, "LAK": 0.058, "HSE06": 0.059}, "η": {"r²SCAN": 0.14, "LAK": 0.15, "HSE06": 0.14}}, {"nucleus": "¹⁷O of atom 110", "is": "the most changed O within 4 Å", "neighbours_(and_how_many_O_each_metal_has)": "Zn at 1.88 Å (3 O), Zn at 1.98 Å (4 O), Zn at 2.07 Å (4 O), In at 2.17 Å (6 O)", "from_the_defect_Å": 3.48, "in_the_perfect_film": "Zn at 1.91 Å (4 O), Zn at 1.93 Å (4 O), In at 2.09 Å (6 O)", "moved_from_there_Å": 0.49, "in_the_perfect_film_in_r²SCAN": {"C_Q_MHz": 4.51, "η": 0.15}, "C_Q_MHz": {"r²SCAN": 1.94, "LAK": 1.78, "HSE06": 2.06}, "η": {"r²SCAN": 0.43, "LAK": 0.42, "HSE06": 0.47}}, {"nucleus": "⁶⁷Zn of atom 63", "is": "the nearest metal to an H on metal", "neighbours": "O at 1.92, 2.12 and 2.13 Å; H at 1.72 Å; nearest metal Zn at 2.97 Å", "from_the_defect_Å": 1.72, "in_the_perfect_film": "O at 1.89, 1.97, 2.01 and 2.13 Å; nearest metal Zn at 2.84 Å", "moved_from_there_Å": 0.65, "in_the_perfect_film_in_r²SCAN": {"C_Q_MHz": 24.6, "η": 0.42}, "C_Q_MHz": {"r²SCAN": -23.4, "LAK": -24.0, "HSE06": -24.3}, "η": {"r²SCAN": 0.26, "LAK": 0.26, "HSE06": 0.25}}, {"nucleus": "¹¹⁵In of atom 7", "is": "a metal with a share of the trapped electrons", "neighbours": "O at 2.14, 2.20, 2.31 and 2.34 Å; nearest metal Zn at 2.75 Å", "from_the_defect_Å": 1.69, "in_the_perfect_film": "O at 2.10, 2.11, 2.15, 2.17 and 2.19 Å; nearest metal Zn at 3.08 Å", "moved_from_there_Å": 0.54, "s_electrons_gained_in_r²SCAN": 0.14, "in_the_perfect_film_in_r²SCAN": {"C_Q_MHz": 180, "η": 0.65}, "C_Q_MHz": {"r²SCAN": 149, "LAK": -162, "HSE06": -164}, "η": {"r²SCAN": 0.99, "LAK": 0.9, "HSE06": 0.94}}, {"nucleus": "⁶⁷Zn of atom 40", "is": "a metal with a share of the trapped electrons", "neighbours": "O at 1.96, 2.01 and 2.10 Å; nearest metal In at 2.75 Å", "from_the_defect_Å": 1.94, "in_the_perfect_film": "O at 1.94, 1.95, 1.99 and 2.04 Å; nearest metal Zn at 2.83 Å", "moved_from_there_Å": 0.2, "s_electrons_gained_in_r²SCAN": 0.06, "in_the_perfect_film_in_r²SCAN": {"C_Q_MHz": -12.8, "η": 0.88}, "C_Q_MHz": {"r²SCAN": 13.1, "LAK": 14.1, "HSE06": 14.0}, "η": {"r²SCAN": 0.8, "LAK": 0.69, "HSE06": 0.73}}], "other_atoms_within_4_Å": {"columns": "the atom (and its neighbours), its distance from the defect in Å, C_Q in MHz in the perfect film in r²SCAN, the same here in r²SCAN, LAK and HSE06, and η here in r²SCAN", "rows": ["Zn 65 (5 O) 2.00 -26.0 -14.7 -15.2 -15.2 0.84", "In 16 (5 O and 1 H, was 6 O) 2.02 -189 199 198 208 0.79", "O 143 (In2Zn2) 2.04 2.30 1.75 1.68 1.77 0.47", "Zn 61 (4 O, was 5 O) 2.35 14.8 30.9 31.4 31.1 0.63", "O 154 (InGaZn2) 2.56 3.58 2.18 2.07 2.27 0.27", "Zn 60 (3 O, was 4 O) 2.57 -16.8 56.0 57.1 56.5 0.16", "O 124 (GaZn2) 2.64 -3.35 -4.42 -4.24 -4.58 0.55", "O 158 (Ga2Zn, was GaZn2) 2.66 4.16 4.42 4.25 4.55 0.92", "O 135 (InGaZn) 2.66 3.90 4.82 4.53 5.00 0.18", "Ga 22 (4 O) 2.84 16.4 -20.9 -21.1 -22.1 0.54", "O 125 (GaZn2, was InGaZn2) 2.88 3.43 -3.75 -3.67 -3.87 0.61", "O 89 (InZn3) 2.92 -1.48 1.24 1.19 1.27 0.75", "O 128 (In4) 2.95 -1.90 -1.58 -1.52 -1.72 0.93", "Zn 50 (4 O) 2.96 14.8 19.7 20.1 20.1 0.72", "O 157 (In3Zn) 2.97 -1.46 -2.07 -1.95 -2.20 0.25", "O 116 (In2Zn2, was In2Zn) 3.15 4.65 -3.17 -3.06 -3.27 0.68", "O 147 (In2Zn2) 3.19 -2.29 -2.00 -1.92 -2.16 0.12", "O 153 (In2GaZn) 3.20 2.15 2.26 2.09 2.35 0.63", "O 127 (In2Ga) 3.21 3.29 3.18 2.94 3.37 0.81", "Zn 42 (4 O) 3.30 -5.7 -9.1 -9.2 -9.3 0.47", "O 160 (GaZn2) 3.43 4.83 4.17 3.92 4.31 0.57", "O 107 (In2Zn2) 3.44 2.86 2.92 2.75 3.09 0.07", "O 103 (In2GaZn) 3.53 -3.66 -3.82 -3.67 -3.98 0.64", "Zn 37 (4 O) 3.55 14.0 12.5 12.8 12.8 0.46", "O 113 (Zn4) 3.57 4.58 3.59 3.38 3.70 0.39", "In 2 (6 O) 3.64 -204 139 138 147 0.63", "O 85 (In2Zn) 3.69 3.99 2.89 2.69 -3.06 0.94", "O 74 (GaZn2) 3.71 5.12 4.28 4.01 4.42 0.71", "O 118 (In2Ga) 3.75 4.21 3.60 3.29 3.83 0.56", "Ga 29 (4 O) 3.85 19.8 21.8 22.0 22.8 0.51", "O 80 (Ga2Zn) 3.85 4.50 -4.27 -4.08 -4.44 0.52", "O 120 (InGa2Zn) 3.92 3.28 2.86 2.70 2.99 0.40"]}, "run_times": ["r²SCAN ground state, with core levels and field gradients, in VASP, 2 runs (162 atoms): 387 to 491 s each on 16 vCPUs (AMD EPYC, Intel Xeon).", "LAK ground state, with core levels and field gradients, in VASP (162 atoms): 491 s on 16 vCPUs (Intel Xeon).", "HSE06 ground state, with core levels and field gradients, in VASP (162 atoms): 3,692 s on 16 vCPUs (Intel Xeon)."]}